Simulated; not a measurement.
{"formula": "WFePt6", "space_group": "C2/m", "property": "Bader charges", "method": {"name": "r²SCAN, with Bader's analysis of the density", "program": "our DFT code", "known_error": "In our tests on over 100 crystals, our DFT code's and VASP's mean charges of an element differed by 0.01 e in the median, and by about 0.3 e at most, in perchlorates, where our DFT code's match a calculation with all the electrons."}, "notes": ["A Bader charge is not an oxidation state: in a salt it's usually smaller, and in an alloy it also counts how the atoms share the space.", "Our own script averages the atoms' charges, and gives any maximum of the density on a bond between two like atoms of a non-metal or metalloid to those atoms.", "Electrons between the atoms, as in an electride, count as an atom's unless the density has a maximum there.", "The values leave out spin–orbit coupling.", "The remaining notes are on the crystal's structure and ground state.", "r²SCAN puts the magnetic metals Cr, Fe and Co too low in energy beside many of their compounds, so one that has been made can seem unstable, most of all where that element is among its competing phases.", "r²SCAN can give a metal moments that are too large, or that the real one lacks, and can choose the wrong order."], "structure": {"cell": {"a": 8.786, "b": 3.903, "c": 7.815, "beta": 116.56}, "sites": [["W", "2a", 0, 0, 0], ["Fe", "2c", 0, 0, 0.5], ["Pt", "4i", 0.2511, 0, 0.3762], ["Pt", "4i", 0.2487, 0, 0.8744], ["Pt", "4i", 0.4975, 0, 0.7543]], "relaxed_in": "r²SCAN", "starting_structure": "a calculated one from the Alexandria database"}, "values": {"mean_charges_e": {"W": 1.45, "Fe": 1.0, "Pt": -0.41}, "mean_basin_volumes_Å3": {"W": 12.4, "Fe": 9.9, "Pt": 16.3}}, "ground_state": {"method": "r²SCAN", "program": "our DFT code", "energy_above_hull_meV_per_atom": 24, "magnetic_order": "ferromagnetic"}, "run_times": {"this_property": ["Our DFT code, r²SCAN single point with Bader charges (8 atoms, 810 k-points, spin-polarised): 57 s on 16 vCPUs (AMD EPYC)."]}}